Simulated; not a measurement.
{"formula": "MgGa2TiO6", "space_group": "R3", "property": "infrared spectrum", "method": {"name": "r²SCAN, from the harmonic vibrations at Γ and the Born charges", "program": "dft", "known_error": "In our tests of r²SCAN on 200 measured infrared and Raman lines of 41 crystals, half of the frequencies were within 1.6% and nine in ten within 7%, soft ones worst, but no intensity was compared with a measurement."}, "notes": ["By symmetry, the optical modes are 9A + 9E, seen in both Raman and infrared spectra.", "Only a few kinds of bond are examined in naming a mode's motion, so it may also stretch others.", "The lines are at their harmonic, transverse frequencies. Stability away from Γ wasn't calculated. Intensities are areas, averaged over directions and for a mole of the formula as it's written. A relative one has the largest as 100. Brackets give the direction of the field that is absorbed. Only the main shares of the kinetic energy are given.", "The remaining notes are on the crystal's structure and ground state.", "In a wide-gap oxide of Ti, V, Nb, Ta, Mo or W, the gap in r²SCAN is typically 0 to 15% below the measured edge of absorption, by our tests."], "structure": {"cell": {"a": 5.025, "c": 13.615}, "sites": [["Mg", "3a", 0, 0, 0], ["Ga", "3a", 0, 0, 0.2144], ["Ga", "3a", 0, 0, 0.7078], ["Ti", "3a", 0, 0, 0.5004], ["O", "9b", 0.002, 0.315, 0.1079], ["O", "9b", 0.0445, 0.6803, 0.2713]], "relaxed_in": "r²SCAN", "starting_structure": "a calculated one from the Alexandria database"}, "values": {"infrared_active_lines": 18, "strongest_line_cm-1": 474, "its_intensity_km_per_mol": 2239, "total_intensity_km_per_mol": 9624, "highest_polar_longitudinal_frequency_cm-1": 763, "lines": [{"frequency_cm-1": 158, "symmetry": "A (∥ c)", "relative_intensity": 0, "raman_active": true, "kinetic_energy": "Ga 75%, Ti 18%"}, {"frequency_cm-1": 206, "symmetry": "E (⊥ c)", "relative_intensity": 12, "raman_active": true, "kinetic_energy": "Ga 73%, O 22%"}, {"frequency_cm-1": 243, "symmetry": "A (∥ c)", "relative_intensity": 28, "raman_active": true, "kinetic_energy": "Ga 55%, O 30%"}, {"frequency_cm-1": 262, "symmetry": "E (⊥ c)", "relative_intensity": 19, "raman_active": true, "kinetic_energy": "Ga 41%, O 33%, Ti 23%"}, {"frequency_cm-1": 294, "symmetry": "A (∥ c)", "relative_intensity": 55, "raman_active": true, "kinetic_energy": "Mg 48%, O 41%"}, {"frequency_cm-1": 301, "symmetry": "E (⊥ c)", "relative_intensity": 19, "raman_active": true, "kinetic_energy": "O 86%"}, {"frequency_cm-1": 327, "symmetry": "E (⊥ c)", "relative_intensity": 33, "raman_active": true, "kinetic_energy": "O 43%, Mg 37%, Ti 16%"}, {"frequency_cm-1": 360, "symmetry": "E (⊥ c)", "relative_intensity": 25, "raman_active": true, "kinetic_energy": "O 46%, Mg 31%"}, {"frequency_cm-1": 393, "symmetry": "A (∥ c)", "relative_intensity": 0, "raman_active": true, "kinetic_energy": "Ti 38%, O 24%, Mg 22%"}, {"frequency_cm-1": 430, "symmetry": "E (⊥ c)", "relative_intensity": 51, "raman_active": true, "kinetic_energy": "O 72%", "motion": "stretches Ga–O"}, {"frequency_cm-1": 446, "symmetry": "A (∥ c)", "relative_intensity": 0, "raman_active": true, "kinetic_energy": "O 91%"}, {"frequency_cm-1": 474, "symmetry": "E (⊥ c)", "relative_intensity": 100, "raman_active": true, "kinetic_energy": "O 84%"}, {"frequency_cm-1": 489, "symmetry": "A (∥ c)", "relative_intensity": 21, "raman_active": true, "kinetic_energy": "O 97%", "motion": "stretches Ga–O"}, {"frequency_cm-1": 528, "symmetry": "A (∥ c)", "relative_intensity": 21, "raman_active": true, "kinetic_energy": "O 84%", "motion": "stretches Ti–O"}, {"frequency_cm-1": 551, "symmetry": "E (⊥ c)", "relative_intensity": 38, "raman_active": true, "kinetic_energy": "O 89%", "motion": "stretches Ti–O"}, {"frequency_cm-1": 647, "symmetry": "E (⊥ c)", "relative_intensity": 3, "raman_active": true, "kinetic_energy": "O 95%", "motion": "stretches Ga–O"}, {"frequency_cm-1": 657, "symmetry": "A (∥ c)", "relative_intensity": 2, "raman_active": true, "kinetic_energy": "O 99%", "motion": "stretches Ga–O"}, {"frequency_cm-1": 703, "symmetry": "A (∥ c)", "relative_intensity": 2, "raman_active": true, "kinetic_energy": "O 99%", "motion": "stretches Ga–O and Ti–O"}]}, "ground_state": {"method": "r²SCAN", "program": "dft", "energy_above_hull_meV_per_atom": 55, "magnetic_order": "none"}, "notes_on_the_results": {"notes": ["The Born charges, as means over directions and each element's atoms, are 2.31 for Mg, 3.36 for Ga, 4.91 for Ti and −2.32 for O. A line's dipole needn't follow from the mean Born charges, since their principal values run from 2.52 to 4.08 for Ga and from −3.65 to −1.47 for O."]}, "run_times": {"this_property": ["r²SCAN DFPT Γ-point phonons, permittivity and Born charges with their ground state (10 atoms, 98 k-points, further k-points of its own for the field's response): 32 s on 16 vCPUs (Intel Xeon)."]}}